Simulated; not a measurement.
{"step": "Ru(C6H6)(tmm)* + O* → Ru(tmm)* + cyclo[CH(O)CHCHCHCHCH]*", "covered_by": "O*, 16 in the cell, or 10.1 a nm²", "abbreviations": {"tmm": "trimethylenemethane, C4H6", "C6H6": "benzene, C6H6"}, "face": "Ru(0001)", "about": "Part of a network of reactions for the thermal atomic layer deposition of Ru on itself. The slab was cut from the crystal at rev-vdW-DF2's lattice (a = 2.711, c = 4.276 Å), and is 6.4 Å thick, with its lowest 50% of atoms held. In rev-vdW-DF2's tests of this slab with Cl, CO and an adatom, a finer k-mesh than the energies' moved an energy of adsorption by up to 0.01 eV (0.5%), a wider cell (where the site was the same) by 0.01 eV (0.6%), and more held layers by 0.07 eV (3.3%), where the percentages are of those energies' mean size.", "method": "Plane-wave PAW DFT in our DFT code. rev-vdW-DF2 made the structures and vibrations, from starts that learned potentials proposed, and r²SCAN+rVV10, optB88-vdW and RPBE are single points on those structures. optB88-vdW is close kin to rev-vdW-DF2, so their agreement shows little. RPBE has no dispersion, so it binds large fragments too weakly, to the slab and to each other. A star marks what is adsorbed. Energies are electronic, with no zero-point energy unless they say so. PET-MAD ran with D3 dispersion. The slab is Ru100, with its lowest 50 atoms held, in a cell of 1.59 nm² by 27.5 Å, with a dipole correction. Its k-mesh is 2×2 shifted for structures and 3×3 shifted for energies, which are extrapolated from a Gaussian smearing of 0.2 eV. Each energy had a search for lower electronic states. rev-vdW-DF2's also tested for a magnet, and the other methods have spin only where it found one. In a bond or a structure the slab's atoms are marked (s) and the layer's (l), and z is from the slab's highest atom under the layer alone. Atoms count as bonded within 1.22 times the sum of their covalent radii plus 0.1 Å, and hollows of different stacking aren't told apart. Wavenumbers are with the slab held still, so by the reduced mass the stretch of a bond to one of its atoms is too low, by up to about half where that atom is much the lighter. The layer is held still too, so the stretch of a heavy atom's bond to one of its light atoms can be several times too low. The layer's copies are spectators, and whatever the equation names is added to them. Every structure has that same count, which stay whole on the slab but are arranged anew, and its energy is taken against the layer alone, as its own search arranged it, which needn't be the lowest way. What is added can squeeze the spectators into the rest of a small cell, which can cost more than on a wide face at this coverage. Only a metal atom that is added, bare or in a complex, may bond to spectators, and not if one of its ligands is their like. Any other bond to one counts as another species, and so as another step. Whether such a layer would form, or last at a process's temperature, isn't tested here. Each reactant and product is at its lowest found, in a cell of its own with the whole layer. But Ru(C6H6)(tmm)* was sought by landing the free molecule, so a lower form may lie behind a barrier. A path may pass through such a form, and the values still count from the given one.", "the_layer_alone_in_rev-vdW-DF2": {"copies_by_their_bonds": {"O to 3 Ru": 16}}, "search": "The learned potential PET-MAD began 64 scans, and refined the lowest. DFT tried 1 of its lowest paths, and a lower one may exist. Moves between sites, of the spectators too, are taken to be faster than the step.", "known_errors": ["Against 15 barriers of small molecules on Ru, Rh, Ir and NiAl, derived from measurements (three are those of functionals that match molecular beams, one of them RPBE), the mean absolute error was 0.41 eV (46% of the mean size) in rev-vdW-DF2, 0.50 (55%) in r²SCAN+rVV10, 0.35 (39%) in optB88-vdW and 0.16 (18%) in RPBE. On average rev-vdW-DF2 put the 7 from the gas 0.56 eV (77%) too low, the 5 splittings on the surface 0.29 eV (31%) too low and the 3 recombinations 0.28 eV (22%) too high. In rev-vdW-DF2, 29 differences between them of over 0.2 eV (0.87 on average) were 58% off, and 86% had the right sign. So rev-vdW-DF2 missed our pass mark (0.2 eV and 25%, with differences under 50% off and 85% right in sign). RPBE met it. Trends between faces are barely tested. No measured case had a halogen, a precursor or a large ligand, or was on Mo or a silicide.", "In all 26 whole reactions that were checked against tabulated enthalpies (of metal halides, carbonyls and RuO₄), all four methods put the way from the gaseous precursor to the film too far uphill, by a mean 1.6 to 1.9 eV a molecule (47% to 57% of the mean size). Their spread doesn't show this error, and how it's shared among the steps is unknown.", "That check is of clean faces. Among spectators only two values were checked, water's binding among O on Ru and CO's barrier to burning among O on Rh (with 0.44 of a layer, against the measured 0.5), and the mean absolute error was 0.18 eV (20% of the mean size) in rev-vdW-DF2, 0.33 (37%) in r²SCAN+rVV10, 0.18 (21%) in optB88-vdW and 0.27 (30%) in RPBE. These are too few for a pass.", "A lower arrangement may exist. A fragment that is no step's reactant has seldom had such a start.", "Of 161 random states and tops on covered faces, a search twice as long from another seed found one lower by over 0.1 eV for 29 (18%), by 1.12 eV at most, and only a higher one for 25. It found one for 1 of the 2 that had none.", "In 14 random cases with no spin in the narrower cells, VASP's r²SCAN+rVV10 gave the saddles' heights over their two ends within 0.008 eV of this program's on average (1.0% of their mean size), and 0.04 eV at worst."], "outcome": "On the lowest proposed path DFT couldn't converge this step's saddle, so the barrier is only an estimate, which may be too high or too low. The top is no stationary point: DFT relaxed it with its reacting coordinates held where PET-MAD's path was highest, and with springs on any other bond within the adsorbate that was about to part. Its distances from the slab were held too, as a first relaxation slid away from that point or was otherwise unsound. ", "in_rev-vdW-DF2": {"apart": {"Ru(C6H6)(tmm)*": "C to 1 Ru", "O*": "O to 3 Ru"}, "at_the_top": {"bonds_to_the_slab_Å": {"O24–Ru(s)": [2.02, 2.02, 2.03]}, "own_bonds_Å": {"Ru1–C2": 2.08, "Ru1–C5": 2.0, "C2–C5": 1.46, "Ru1–C6": 2.11, "C5–C6": 1.44, "Ru1–C9": 2.09, "C5–C9": 1.46, "C12–C14": 1.4, "C14–C16": 1.39, "Ru1–C18": 2.51, "C16–C18": 1.41, "Ru1–C20": 2.41, "C18–C20": 1.42, "C12–C22": 1.4, "C20–C22": 1.41}, "bader_charge_e": -0.21, "bader_charges_e": {"Ru1": 0.6, "C2": -0.11, "C5": -0.07, "C6": -0.12, "C9": -0.11, "C12": -0.01, "C14": -0.0, "C16": -0.03, "C18": -0.09, "C20": -0.08, "C22": -0.03, "O24": -0.79}, "work_function_eV": {"the_layer_alone": 6.42, "with_it": 4.82}, "moment_of_the_cell_μB": 0.56, "wavenumbers_cm-1": "50i 12 24 26 37 45 52 63 63 93 121 230 350 354 358 359 405 410 419 463 470 590 594 599 674 702 724 735 738 746 847 858 899 912 923 932 941 958 971 979 983 997 1002 1005 1019 1030 1146 1160 1166 1288 1320 1334 1338 1423 1435 1451 1452 1457 1546 1564 3017 3019 3024 3072 3086 3092 3100 3101 3102 3103 3108 3120", "to_the_nearest_spectators_Å": ["H19–O(l) 2.06", "H17–O(l) 2.52", "O24–O(l) 3.05"]}}, "notes": ["Some of the clean face's values are from a cell of another width.", "The clean face's top is no saddle.", "Past the top further bonds part, to give Ru(cyclo[C(O)CHCHCHCHCH])(tmm)* + H*, so the path doesn't end at the equation's products."], "run_times": ["a search for a fragment's layers with the learned potential PET-MAD (137 atoms): 3,325 s on 16 vCPUs (AMD EPYC).", "anneals by molecular dynamics, and relaxations with a learned potential, and not DFT (116 atoms): 103 s on one shared H100.", "relaxations with a learned potential, and not DFT (116 atoms): 1 s on one shared H100.", "rev-vdW-DF2 relaxation of a slab in our DFT code, 4 runs (116 atoms): 72 to 121 s each on 16 vCPUs (AMD EPYC).", "rev-vdW-DF2 single point on a slab in our DFT code, with a search for lower electronic states, 3 runs (116 atoms): 77 to 1,006 s each on 16 vCPUs (AMD EPYC).", "a search for a fragment's poses with the learned potential PET-MAD (123 atoms): 1,322 s on 16 vCPUs (AMD EPYC).", "a search for a step's saddles with the learned potential PET-MAD, 2 runs (124 to 140 atoms): 6,505 to 8,867 s each on 16 vCPUs (AMD EPYC).", "a search for a fragment's poses among spectators with the learned potential PET-MAD (139 atoms): 347 s on 16 vCPUs (Intel Xeon).", "rev-vdW-DF2 search for a saddle and its ends in our DFT code, with the learned potential PET-MAD choosing the steps (140 atoms): 29,933 s on 16 vCPUs (AMD EPYC).", "r²SCAN+rVV10 single point on a slab in our DFT code, with a search for lower electronic states (116 atoms): 572 s on 16 vCPUs (AMD EPYC).", "optB88-vdW single point on a slab in our DFT code, with a search for lower electronic states (116 atoms): 109 s on 16 vCPUs (AMD EPYC).", "RPBE single point on a slab in our DFT code, with a search for lower electronic states (116 atoms): 77 s on 16 vCPUs (AMD EPYC).", "rev-vdW-DF2 relaxation of a held top in our DFT code, with the learned potential PET-MAD choosing the steps (140 atoms): 652 s on 16 vCPUs (Intel Xeon).", "rev-vdW-DF2 single point on a slab in our DFT code, with a search for lower electronic states (140 atoms): 398 s on 32 vCPUs (AMD EPYC).", "r²SCAN+rVV10 single point on a slab in our DFT code, with a search for lower electronic states (140 atoms): 686 s on 32 vCPUs (AMD EPYC).", "optB88-vdW single point on a slab in our DFT code, with a search for lower electronic states (140 atoms): 600 s on 32 vCPUs (Intel Xeon).", "RPBE single point on a slab in our DFT code, with a search for lower electronic states (140 atoms): 384 s on 32 vCPUs (AMD EPYC).", "rev-vdW-DF2 force constants of an adsorbate by finite differences in our DFT code, 4 runs (140 atoms): 3,834 to 5,553 s each on 16 vCPUs (Intel Xeon)."]}